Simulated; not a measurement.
{"material": "amorphous SiO₂/largely crystalline HfO₂ with an oxide layer of 50% Po and 50% Ta", "family": "dipole layers between amorphous silica and largely crystalline hafnia", "design": {"dopant": "Po", "codopant": "Ta", "share": 50}, "added_cations_1e14_per_cm2": {"Po": 3.63, "Ta": 3.63}, "method": "Learned potentials made this structure. NEP89 quenched the two films, and PET-MAD relaxed them, and then, with every mass set to 25 u, melted the middle of the stack at 5000 K, held it at 3200 K for 4.5 ps, cooled it to 1400 K in 9 ps and then to 100 K, and relaxed it. r²SCAN at 500 eV (PAW, Γ point, dipole correction) then relaxed it for up to 12 steps, towards 0.12 eV/Å. Atoms tagged 0 stayed where the potentials put them, and those tagged 2 moved as one body. The undoped stacks' and crystalline oxides' values were calculated beforehand in the DFT code, with the same PAW files. A threshold shift is the vacuum step of a blank, which is the same stack with a layer of HfO₂, less this stack's.", "check_against_measurements": "This method missed its check: for six elements, differences between mean shifts were 0.32 V off, where 0.25 was allowed and predicting no change gives 0.44. That supports a large change's direction, and not its size. The other quantities are unchecked. No measured shift was compared for Po.", "limits": "There is no silicon channel, gate metal or fixed charge, and the layer was put at the interface by hand. The potentials have no explicit long-range electrostatics. PET-MAD's energies favour large dipoles more than r²SCAN's do, so it probably exaggerates differences between layers. The slab's free faces can set its gap. The melt's height is fixed by an assumed volume for each oxide, which the added thickness mostly repeats.", "note": "This is one small glass. Its step scatters from glass to glass by 0.6 to 1.2 V, depending on the layer, so only the mean of many is a prediction. A state's shares are as the DFT code divides it among the atoms, and another division would give other shares.", "zero_of_the_shifts": "The blank only adds HfO₂ to HfO₂, which should shift nothing, yet its vacuum step lies 0.26 ± 0.05 V from that of the stack with no layer, for an unknown cause. So the zero of these shifts is unsure by about that much, and those from the blank were mostly more negative than the measured ones.", "threshold_shift_of_all_cells_V": {"mean": -0.796, "standard_error": 0.076, "cells": 125, "mean_from_the_stack_with_no_layer": -0.512}, "r2SCAN": {"vacuum_step_hafnia_less_silica_eV": -1.661, "slab_gap_eV": 3.795, "highest_filled_state_shares": {"O": 0.83, "Si": 0.03, "Hf": 0.0, "Po": 0.12, "Ta": 0.02}, "lowest_empty_state_shares": {"O": 0.44, "Si": 0.01, "Hf": 0.03, "Po": 0.33, "Ta": 0.18}, "threshold_shift_V": -0.234, "largest_force_left_eV_per_angstrom": 0.116, "dopants": {"Po": {"effective_coordination_number": 3.98, "oxygen_bond_angstrom": 2.09, "share_of_its_oxygens_on_Si": 0.5, "share_of_its_oxygens_on_Hf": 0.17}, "Ta": {"effective_coordination_number": 4.79, "oxygen_bond_angstrom": 1.922, "share_of_its_oxygens_on_Si": 0.11, "share_of_its_oxygens_on_Hf": 0.44}}, "Si_O_Si_bridges": 43, "oxygens_on_one_Si": 10, "O_O_bonds": 0}, "structure_from_the_learned_potentials": {"cell_angstrom": [10.5, 10.5, 30.0], "elements": "O O O O Si Si O Si Si Si Si O O Si O O O O Si O O O Si O O O Si Si O Si Si Si Si O O O O Si O O O Si O Si O O O O Si O O O O O O Si Si O Si O O O O O Si O O O O Si O O Hf O O O O O O O O O O O O O O Hf O Hf O Hf O O Hf O O O O O Hf Hf O Hf O O O O O Hf O Hf Hf Hf O Hf O Hf O Hf O O O O O O Hf Hf Hf O Hf O O O Hf Hf Hf O O O O Hf Hf O O O O O O Po O O Ta O O O O O Po Ta O O O O O Ta Ta Po Po O", "tags": "11100110101111110100100100100100010101110111101110000011010011101010010111211112112221122211221212112121222222211222121212121112221211212112111211111111111111111111111111", "positions_angstrom": [[1.63, 2.886, 10.197], [1.396, 8.678, 14.375], [9.925, 2.862, 13.683], [1.158, 9.436, 7.42], [10.282, 9.322, 8.226], [8.86, 6.242, 14.138], [4.093, 2.904, 16.084], [3.871, 9.848, 6.734], [9.818, 1.291, 13.41], [7.702, 5.45, 6.686], [3.816, 0.189, 9.661], [6.317, 9.72, 12.688], [1.115, 5.175, 11.31], [0.677, 7.947, 13.112], [6.77, 2.994, 17.008], [5.258, 2.346, 13.72], [6.388, 6.367, 6.486], [2.077, 2.468, 12.812], [8.786, 3.986, 9.079], [4.925, 8.612, 6.564], [10.295, 4.49, 9.162], [4.45, 1.598, 9.056], [5.206, 7.167, 7.247], [8.942, 5.107, 15.336], [5.641, 7.363, 8.812], [8.546, 9.056, 5.646], [4.701, 9.569, 12.366], [4.771, 2.083, 7.542], [7.656, 3.997, 5.951], [1.204, 4.41, 9.903], [1.164, 9.407, 5.808], [3.706, 4.853, 8.142], [9.131, 0.048, 6.049], [4.938, 4.881, 9.219], [3.899, 6.18, 7.207], [8.31, 5.503, 12.794], [9.299, 10.493, 7.679], [7.396, 4.94, 11.592], [4.075, 2.806, 11.332], [10.432, 6.611, 13.729], [9.624, 7.906, 7.766], [9.858, 9.931, 11.22], [1.88, 7.64, 12.098], [5.439, 2.691, 12.159], [6.387, 1.562, 11.458], [0.422, 7.996, 5.4], [2.607, 0.66, 10.651], [6.695, 6.179, 10.836], [5.333, 6.276, 9.975], [3.931, 3.467, 7.31], [6.352, 2.299, 7.41], [4.395, 0.877, 6.499], [0.125, 0.099, 5.342], [2.744, 9.601, 5.549], [10.448, 0.75, 11.985], [2.579, 2.16, 11.28], [9.46, 7.758, 6.13], [8.189, 0.926, 13.302], [7.792, 2.586, 6.756], [8.871, 6.288, 5.91], [1.476, 2.596, 17.326], [8.182, 3.92, 10.574], [8.275, 10.216, 10.965], [8.246, 1.367, 5.767], [7.287, 0.373, 12.062], [8.867, 2.793, 7.968], [4.66, 9.778, 10.728], [2.251, 5.004, 8.841], [7.91, 5.144, 8.291], [3.335, 6.914, 12.274], [3.472, 9.816, 8.322], [0.018, 9.52, 9.809], [2.016, 2.167, 19.193], [3.253, 7.476, 19.107], [1.494, 9.441, 24.655], [5.802, 9.446, 20.798], [1.297, 4.735, 15.53], [8.27, 7.67, 19.124], [5.751, 2.489, 20.731], [6.737, 5.942, 24.657], [3.211, 9.355, 20.972], [2.815, 4.141, 19.183], [1.809, 7.69, 22.838], [9.552, 9.445, 24.605], [9.548, 5.95, 24.612], [8.184, 4.257, 19.067], [4.32, 8.076, 12.86], [5.589, 0.693, 24.226], [4.339, 4.2, 22.645], [8.181, 5.946, 23.136], [5.959, 0.714, 18.92], [4.642, 7.762, 20.584], [4.339, 0.693, 22.64], [7.064, 4.195, 22.842], [7.156, 5.994, 19.121], [7.064, 0.694, 22.841], [5.677, 5.979, 20.468], [4.295, 5.953, 24.603], [8.445, 5.946, 21.013], [8.452, 2.485, 20.96], [5.593, 4.194, 24.229], [4.682, 0.693, 20.532], [7.063, 7.694, 22.844], [4.409, 4.144, 20.5], [1.812, 0.693, 22.838], [9.591, 0.694, 22.651], [9.551, 2.444, 24.606], [6.738, 9.444, 24.658], [1.809, 4.196, 22.832], [2.927, 9.442, 23.122], [4.296, 9.445, 24.595], [9.832, 0.696, 20.47], [1.94, 9.348, 19.344], [0.346, 0.692, 24.232], [9.59, 4.196, 22.652], [5.588, 7.694, 24.23], [0.427, 2.561, 20.382], [0.347, 4.193, 24.233], [3.192, 5.912, 21.036], [0.344, 7.691, 24.236], [0.715, 7.692, 18.987], [1.493, 5.939, 24.656], [8.483, 9.496, 20.905], [1.494, 2.446, 24.649], [3.721, 5.828, 16.919], [3.226, 2.381, 20.975], [7.08, 2.431, 19.145], [2.929, 5.944, 23.124], [8.179, 9.444, 23.134], [4.296, 2.445, 24.594], [9.652, 4.241, 20.51], [6.738, 2.444, 24.653], [0.75, 0.461, 18.898], [0.26, 4.839, 18.501], [8.181, 2.444, 23.132], [9.781, 7.713, 20.532], [2.928, 2.446, 23.12], [8.456, 0.803, 19.016], [5.439, 3.914, 18.732], [9.591, 7.691, 22.652], [0.488, 9.42, 20.817], [1.836, 5.951, 19.424], [7.217, 9.582, 19.144], [4.338, 7.692, 22.642], [4.006, 6.606, 10.834], [2.402, 0.748, 15.452], [10.211, 0.366, 14.685], [10.03, 8.73, 12.298], [3.13, 5.606, 13.222], [7.78, 3.321, 15.206], [7.678, 9.386, 17.142], [5.555, 8.233, 18.655], [5.132, 4.373, 16.78], [2.848, 8.822, 17.094], [5.338, 8.115, 15.741], [6.138, 6.067, 17.454], [3.936, 0.154, 13.273], [9.325, 2.822, 16.54], [1.331, 4.416, 13.285], [0.32, 3.911, 16.822], [6.201, 4.091, 12.22], [6.113, 4.673, 15.224], [5.396, 0.341, 15.766], [3.26, 0.57, 19.082], [8.103, 7.559, 14.603], [4.353, 7.596, 17.243], [4.16, 1.315, 14.913], [6.989, 9.252, 15.307], [1.057, 9.91, 15.926], [0.457, 5.894, 20.842]]}, "structure_after_r2SCAN": {"cell_angstrom": [10.5, 10.5, 30.0], "elements": "O O O O Si Si O Si Si Si Si O O Si O O O O Si O O O Si O O O Si Si O Si Si Si Si O O O O Si O O O Si O Si O O O O Si O O O O O O Si Si O Si O O O O O Si O O O O Si O O Hf O O O O O O O O O O O O O O Hf O Hf O Hf O O Hf O O O O O Hf Hf O Hf O O O O O Hf O Hf Hf Hf O Hf O Hf O Hf O O O O O O Hf Hf Hf O Hf O O O Hf Hf Hf O O O O Hf Hf O O O O O O Po O O Ta O O O O O Po Ta O O O O O Ta Ta Po Po O", "tags": "11100110101111110100100100100100010101110111101110000011010011101010010111211112112221122211221212112121222222211222121212121112221211212112111211111111111111111111111111", "positions_angstrom": [[1.671, 2.891, 10.245], [1.312, 8.567, 14.449], [9.955, 2.901, 13.523], [1.158, 9.436, 7.42], [10.282, 9.322, 8.226], [8.889, 6.143, 14.146], [4.096, 2.831, 16.014], [3.871, 9.848, 6.734], [9.888, 1.315, 13.333], [7.702, 5.45, 6.686], [3.827, 0.186, 9.647], [6.352, 9.719, 12.673], [1.106, 5.164, 11.32], [0.673, 7.885, 13.122], [6.773, 2.859, 16.901], [5.398, 2.293, 13.712], [6.388, 6.367, 6.486], [2.135, 2.426, 12.847], [8.786, 3.986, 9.079], [4.925, 8.612, 6.564], [10.303, 4.457, 9.18], [4.45, 1.598, 9.056], [5.206, 7.167, 7.247], [8.955, 4.983, 15.316], [5.641, 7.363, 8.812], [8.546, 9.056, 5.646], [4.742, 9.567, 12.319], [4.771, 2.083, 7.542], [7.656, 3.997, 5.951], [1.216, 4.404, 9.912], [1.164, 9.407, 5.808], [3.706, 4.853, 8.142], [9.131, 0.048, 6.049], [4.934, 4.881, 9.228], [3.899, 6.18, 7.207], [8.288, 5.446, 12.807], [9.299, 10.493, 7.679], [7.39, 4.933, 11.575], [4.111, 2.746, 11.354], [10.448, 6.508, 13.685], [9.624, 7.906, 7.766], [9.89, 9.886, 11.21], [1.899, 7.627, 12.122], [5.493, 2.651, 12.141], [6.462, 1.552, 11.422], [0.422, 7.996, 5.4], [2.619, 0.635, 10.646], [6.706, 6.184, 10.83], [5.338, 6.278, 9.972], [3.931, 3.467, 7.31], [6.352, 2.299, 7.41], [4.395, 0.877, 6.499], [0.125, 0.099, 5.342], [2.744, 9.601, 5.549], [10.493, 0.726, 11.922], [2.608, 2.12, 11.305], [9.46, 7.758, 6.13], [8.256, 0.906, 13.285], [7.792, 2.586, 6.756], [8.871, 6.288, 5.91], [1.407, 2.276, 17.236], [8.181, 3.916, 10.573], [8.309, 10.175, 10.958], [8.246, 1.367, 5.767], [7.337, 0.356, 12.048], [8.867, 2.793, 7.968], [4.7, 9.774, 10.691], [2.251, 5.004, 8.841], [7.91, 5.144, 8.291], [3.361, 6.912, 12.292], [3.472, 9.816, 8.322], [0.044, 9.466, 9.809], [1.987, 1.916, 19.133], [3.213, 7.194, 19.055], [1.48, 9.166, 24.592], [5.794, 9.198, 20.76], [1.298, 4.495, 15.489], [8.188, 7.394, 19.086], [5.726, 2.25, 20.639], [6.722, 5.668, 24.594], [3.187, 9.093, 20.901], [2.824, 3.873, 19.084], [1.794, 7.415, 22.775], [9.537, 9.171, 24.542], [9.534, 5.675, 24.549], [8.213, 3.966, 18.988], [4.349, 8.091, 12.854], [5.575, 0.418, 24.163], [4.324, 3.925, 22.582], [8.166, 5.671, 23.073], [5.929, 0.474, 18.854], [4.62, 7.535, 20.527], [4.324, 0.418, 22.577], [7.05, 3.92, 22.779], [7.134, 5.67, 19.102], [7.049, 0.419, 22.778], [5.648, 5.757, 20.432], [4.28, 5.678, 24.54], [8.414, 5.653, 20.939], [8.425, 2.21, 20.894], [5.578, 3.919, 24.166], [4.657, 0.443, 20.466], [7.048, 7.42, 22.781], [4.39, 3.902, 20.439], [1.797, 0.418, 22.775], [9.576, 0.419, 22.588], [9.536, 2.169, 24.544], [6.723, 9.17, 24.595], [1.795, 3.922, 22.769], [2.912, 9.167, 23.059], [4.281, 9.17, 24.532], [9.804, 0.42, 20.413], [1.906, 9.079, 19.282], [0.332, 0.417, 24.17], [9.576, 3.922, 22.59], [5.574, 7.419, 24.167], [0.413, 2.286, 20.334], [0.332, 3.918, 24.17], [3.154, 5.624, 20.969], [0.33, 7.416, 24.173], [0.669, 7.404, 18.942], [1.478, 5.664, 24.593], [8.462, 9.232, 20.835], [1.479, 2.171, 24.586], [3.688, 5.665, 16.832], [3.205, 2.128, 20.904], [7.063, 2.173, 19.069], [2.915, 5.669, 23.061], [8.164, 9.17, 23.071], [4.282, 2.17, 24.531], [9.642, 3.951, 20.465], [6.723, 2.169, 24.59], [0.72, 0.194, 18.836], [0.26, 4.539, 18.433], [8.166, 2.169, 23.069], [9.739, 7.439, 20.465], [2.914, 2.171, 23.057], [8.431, 0.548, 18.953], [5.5, 3.781, 18.69], [9.577, 7.416, 22.589], [0.456, 9.142, 20.752], [1.805, 5.676, 19.375], [7.184, 9.329, 19.085], [4.324, 7.418, 22.579], [4.024, 6.608, 10.849], [2.571, 0.528, 15.461], [10.374, 0.466, 14.622], [10.042, 8.704, 12.316], [3.153, 5.607, 13.232], [7.753, 3.238, 15.118], [7.644, 9.17, 17.088], [5.421, 8.137, 18.582], [5.157, 4.281, 16.737], [2.7, 8.651, 17.118], [5.225, 8.017, 15.704], [6.097, 5.961, 17.451], [3.976, 0.184, 13.18], [9.293, 2.602, 16.384], [1.372, 4.374, 13.259], [0.298, 3.643, 16.746], [6.189, 4.084, 12.187], [6.131, 4.616, 15.192], [5.517, 0.296, 15.686], [3.226, 0.325, 19.027], [8.177, 7.467, 14.653], [4.245, 7.45, 17.204], [4.238, 1.25, 14.867], [6.921, 9.066, 15.282], [1.055, 9.904, 15.902], [0.425, 5.606, 20.784]]}, "run_times": ["melt and quench of 2 cells with the learned potential PET-MAD, 64 runs (170 atoms): 2,126 to 9,686 s each on 4 vCPUs (AMD EPYC, Intel Xeon).", "r²SCAN relaxation, 126 runs (170 atoms): 477 to 2,727 s each on 16 vCPUs (AMD EPYC, Intel Xeon).", "HSE06 single point, 4 runs (170 atoms): 732 to 1,342 s each on 16 vCPUs (AMD EPYC, Intel Xeon)."]}